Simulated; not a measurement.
{"formula": "Ba4Nb1.25Ta0.75O9", "space_group": "P6_3/m", "property": "random alloy", "of": {"alloy": "Ba4(Nb1-xTax)2O9", "x": 0.375}, "method": {"name": "r²SCAN on a special quasirandom cell of 120 atoms, at 0 K and without the entropy of mixing; the gap is HSE06's without spin–orbit coupling, self-consistent on one k-point, plus what a dense mesh adds in the end members, and with degenerate band edges averaged", "program": "The DFT code, and icet 4.0 for the arrangement", "known_error": "In our tests on 35 oxides of early transition metals to which it gave over 4 eV, HSE06's gap was always wider than the measured one, mostly an edge of absorption, by 1.0 eV on average; in 15 alloys, mostly of tetrahedral semiconductors, its bowing was 0.2 eV off on average."}, "notes": ["In our tests two codes' mixing energies differed by up to 1.3 meV per atom, which here would be 0.04 eV in the interaction parameter.", "The distances are means over each shared site's 6 nearest atoms.", "The formation energy is relative to bcc Ba, bcc Nb, bcc Ta and O₂ molecules."], "structure": {"cell": {"a": 6.091, "c": 16.533}, "sites": [["Ba", "2a", 0, 0, 0.25], ["Ba", "2b", 0, 0, 0], ["Ba", "4f", "1/3", "2/3", 0.1344], [{"Nb": 0.625, "Ta": 0.375}, "4f", "1/3", "2/3", 0.6593], ["O", "6h", 0.4736, 0.0442, 0.25], ["O", "12i", 0.1098, 0.3558, 0.6085]], "relaxed_in": "r²SCAN", "starting_structure": "one between the relaxed Ba4Nb2O9 and Ba4Ta2O9, both begun in the structure of Ba4Nb2O9, which is a calculated one from the Materials Project"}, "values": {"band_gap_eV": 5.28, "band_gap_with_spin_orbit_eV": 5.27, "gap_type": "direct", "valence_top_at": "M", "conduction_bottom_at": "M", "gaps_to_the_conduction_edge_at_other_points_eV": {"Γ": 5.51}, "bowing_at_this_x_eV": 0.23, "end_members_gaps_in_this_structure_eV": {"Ba4Nb2O9": 5.16, "Ba4Ta2O9": 5.59}, "mixing_energy_meV_per_atom": -0.2, "interaction_parameter_eV_per_shared_site": -0.007, "formation_energy_eV_per_atom": -3.178, "density_g_per_cm3": 5.91, "volume_Å3_per_atom": 17.71, "volume_above_vegards_law_percent": -0.1, "mean_nearest_neighbour_distances_Å": {"Nb–O": 2.03, "Ta–O": 2.02}}, "ground_state": {"method": "r²SCAN", "program": "dft", "energy_above_hull_meV_per_atom": 0}, "notes_on_the_results": {"notes": ["The structure is the supercell's average, in Ba4Nb2O9's symmetry, and the atoms lie up to 0.16 Å from its sites. A learned potential took the relaxation's first steps, and DFT finished it."]}, "run_times": {"this_property": ["The learned potential PET-MAD, first guess at the structure, which DFT may not use, 2 runs (30 atoms): 9 to 11 s each on 4 vCPUs (AMD EPYC).", "r²SCAN single point, 2 runs (30 atoms): 11 s (32 k-points, spin-polarised) and 11 s (108 k-points) on 16 vCPUs (AMD EPYC).", "r²SCAN relaxation (30 atoms, 32 k-points, 5 steps): 12 s on 16 vCPUs (AMD EPYC).", "r²SCAN single point with band energies, 2 runs (30 atoms, 32 k-points): 17 s (bands at 26 k-points) and 20 s (bands at 50 k-points) on 16 vCPUs (AMD EPYC).", "r²SCAN single point, 2 runs (30 atoms): 10 s (108 k-points) and 11 s (32 k-points, spin-polarised) on 16 vCPUs (AMD EPYC).", "r²SCAN single point, 2 runs (30 atoms, 32 k-points): 25 to 28 s each on 4 vCPUs (AMD EPYC).", "r²SCAN relaxation, 2 runs: 13 s (30 atoms, 32 k-points, 5 steps) and 2.9 min (120 atoms, 2×2×2 k-mesh, 9 steps) on 16 vCPUs (AMD EPYC).", "r²SCAN single point with band energies, 3 runs: from 9 s (30 atoms, 32 k-points, bands at 23 k-points) to 26 s (120 atoms, 1 k-point, bands at 3 k-points) on 16 vCPUs (AMD EPYC), summing to 53 s.", "r²SCAN single point with band energies, 2 runs (30 atoms, 4 k-points, bands at 2 k-points): 12 s each on 4 vCPUs (AMD EPYC).", "The learned potential PET-MAD, relaxations of the shaken end members, with the choice of their supercell (120 atoms): 78 s on 4 vCPUs (AMD EPYC).", "HSE06 single point with band energies, 4 runs (30 atoms, bands at 2 k-points): from 24 s (18 k-points) to 58 s (4 k-points) on 16 vCPUs (AMD EPYC), summing to 2.5 min.", "icet and the learned potential PET-MAD, search for a special quasirandom structure, and its relaxation to start DFT from (120 atoms): 72 s on 4 vCPUs (AMD EPYC).", "r²SCAN+SOC single point with band energies, 2 runs (30 atoms, 4 k-points, bands at 2 k-points): 10 to 12 s each on 16 vCPUs (AMD EPYC).", "HSE06 single point with unfolded bands (120 atoms, 1 k-point, bands at 2 k-points): 48 min on 16 vCPUs (AMD EPYC).", "Together these used 15 vCPU-hours.", "Its runs, timed or not, include those on its pure end members."]}}